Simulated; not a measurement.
{"series": "XPS lines: the O vacancy in a stack of SiO₂ on 4H-SiC(11-20), by its depth at interface 2, 4H-SiC(11-20) under SiO₂", "what_changes": "its depth. The atom with the hole differs too, as each member says", "about": "These values are gathered from the members' own records, and the series may have further members that aren't given here. A pair of members is compared in the methods that have both. The methods disagree on it if two put it in opposite orders, each by more than any stated margin, and it's otherwise too close to tell if one is within that margin. Signs are counted likewise. A percentage is null where the mean size is within the margin. Agreement between methods doesn't show that they're right.", "quantities": [{"quantity": "the change that the defect makes in an atom's O 1s binding energy, in eV, with the defect in charge +2", "methods_and_checks": ["XPS binding energies by ΔSCF in VASP 6.6.1, with plane waves to 420 eV and PAW potentials, in the screened hybrid HSE06, the meta-GGA r²SCAN and the GGA PBEsol, each self-consistent. A binding energy is the total energy with one core electron taken from one atom, less the ground state's, with the atoms held. The valence electrons relax about the hole. The hole is spherical and has no spin, and the other core electrons are frozen, so there are no multiplets, spin–orbit splittings, satellites or widths. The structures were relaxed beforehand in our DFT code's HSE06. The runs have the one k-point (¼, ¼, ¼). The electron leaves the cell, and the hole's periodic images are removed by this study's own solution of Komsa and Pasquarello's model, with the layers' calculated optical permittivities. That leaves a lone hole at its nearest interface, with the thick layer on each side going on for ever, and with any layer of under 8.5 Å between them as it is. No layer has free carriers. The defect has the lowest form that a search found near its site, from starts that were built by rule or proposed by learned potentials. It's named as it was built, and its bonds show what it became. Only a few of the added and near atoms have a hole. Most near ones were picked for a bond to an added atom or for the largest change of their potential in our DFT code, so they aren't typical. Each charge has the spin that a search for lower electronic states found in our DFT code, and keeps it with the hole. Of the charges that stayed at the defect, those given are up to three that HSE06 has lowest as the Fermi level crosses the gap of 4H-SiC, with the one at its top, and the neutral one of a bare O vacancy. None under −4 was tried, and those over +4 only for some impurities and added protons. The defect's own images are removed by that model too, with static permittivities, and its cell is lined up with the clean stack at the far atoms. Each binding energy is calculated as a difference from the same line in a gas, and put on an absolute scale by the measured O 1s at 539.9 eV in H₂O (as given in Huang, J. Chem. Theory Comput., 20, 7990, 2024). A shift uses no measured value. The valence edge of 4H-SiC is its bulk's, at the layer's middle in the clean stack, in each functional's own bands, and a crystal's includes spin–orbit coupling. Its distance from this cell's last filled level is our DFT code's, with r²SCAN's for PBEsol. A measurement from the Fermi level is higher by that level's height over the edge. Against measurements, this study's HSE06 values (r²SCAN's at metals) were off on average by 0.32 eV (28.4%) in 55 shifts of atoms at interfaces or defects (with the right sign in 50 of the 51 of 0.3 eV or more), 0.33 eV (12.1%) in 16 shifts between layers (with the right sign in 16 of the 16 of 0.3 eV or more) and 0.42 eV (42% of a typical shift of 1 eV) in 38 lines counted from another element's or from a metal's Fermi level. Our marks are 25% with nine right signs in ten for each of the first two groups, and 0.5 eV for the third. By those, the first misses. Without GeO₂'s values, whose miss led us to change Ge's PAW file, the first group was 0.29 eV (26.6%) off, and the first misses. 49 more measured values have no calculated one. A measured peak's assignment to a bonding is itself often inferred, and some were measured on another shell, as Ga's and Ge's 3d. Of the shifts in the first two groups, O's 12 were 0.50 eV (32.1%) off. As a test of the frozen core, HSE06's shifts between gas molecules were set against all-electron ΔSCF in PySCF: O 1s was, on average over 15 shifts, 0.02 eV (1%) off. Each value is one atom's, in one small model, and atoms of one bonding differ by a few tenths of an eV in a glass. The core is frozen but for the hole."], "members": [{"member": "a vacancy of O (built at O225), 4.0 Å into the amorphous SiO₂ from interface 2: O237, 4.3 Å from the defect's centre, with bonds to two Si", "note": "Going by the potential at this atom in our DFT code's HSE06, a cell of twice the area would add +0.13 eV to its line.", "HSE06": 1.12, "r²SCAN": 1.1, "PBEsol": 1.02}, {"member": "a vacancy of O (built at O200), 1.7 Å into the amorphous SiO₂ from interface 2: O247, 4.2 Å from the defect's centre, with bonds to three Si", "note": "With the defect in charge +2, a neighbouring H has moved into the vacant site; the stack's own bond Si9–H164 has broken.", "HSE06": 2.56, "r²SCAN": 2.5}], "agreement": {"margin": 0.1, "all methods": {"on_each_member's_sign": {"agree": 2, "disagree": 0}, "on_each_pair's_order": {"agree": 1, "disagree": 0}}, "r²SCAN against HSE06": {"on_each_member's_sign": {"agree": 2, "disagree": 0}, "on_each_pair's_order": {"agree": 1, "disagree": 0}, "mean_difference": -0.04, "mean_absolute_difference_as_percent_of_the_mean_size": 2.2, "mean_absolute_difference_in_changes_between_members_as_percent_of_their_mean_size": 2.8}}}, {"quantity": "the change that the defect makes in an atom's O 1s binding energy, in eV, with the defect in charge 0", "methods_and_checks": ["XPS binding energies by ΔSCF in VASP 6.6.1, with plane waves to 420 eV and PAW potentials, in the screened hybrid HSE06, the meta-GGA r²SCAN and the GGA PBEsol, each self-consistent. A binding energy is the total energy with one core electron taken from one atom, less the ground state's, with the atoms held. The valence electrons relax about the hole. The hole is spherical and has no spin, and the other core electrons are frozen, so there are no multiplets, spin–orbit splittings, satellites or widths. The structures were relaxed beforehand in our DFT code's HSE06. The runs have the one k-point (¼, ¼, ¼). The electron leaves the cell, and the hole's periodic images are removed by this study's own solution of Komsa and Pasquarello's model, with the layers' calculated optical permittivities. That leaves a lone hole at its nearest interface, with the thick layer on each side going on for ever, and with any layer of under 8.5 Å between them as it is. No layer has free carriers. The defect has the lowest form that a search found near its site, from starts that were built by rule or proposed by learned potentials. It's named as it was built, and its bonds show what it became. Only a few of the added and near atoms have a hole. Most near ones were picked for a bond to an added atom or for the largest change of their potential in our DFT code, so they aren't typical. Each charge has the spin that a search for lower electronic states found in our DFT code, and keeps it with the hole. Of the charges that stayed at the defect, those given are up to three that HSE06 has lowest as the Fermi level crosses the gap of 4H-SiC, with the one at its top, and the neutral one of a bare O vacancy. None under −4 was tried, and those over +4 only for some impurities and added protons. The defect's own images are removed by that model too, with static permittivities, and its cell is lined up with the clean stack at the far atoms. Each binding energy is calculated as a difference from the same line in a gas, and put on an absolute scale by the measured O 1s at 539.9 eV in H₂O (as given in Huang, J. Chem. Theory Comput., 20, 7990, 2024). A shift uses no measured value. The valence edge of 4H-SiC is its bulk's, at the layer's middle in the clean stack, in each functional's own bands, and a crystal's includes spin–orbit coupling. Its distance from this cell's last filled level is our DFT code's, with r²SCAN's for PBEsol. A measurement from the Fermi level is higher by that level's height over the edge. Against measurements, this study's HSE06 values (r²SCAN's at metals) were off on average by 0.32 eV (28.4%) in 55 shifts of atoms at interfaces or defects (with the right sign in 50 of the 51 of 0.3 eV or more), 0.33 eV (12.1%) in 16 shifts between layers (with the right sign in 16 of the 16 of 0.3 eV or more) and 0.42 eV (42% of a typical shift of 1 eV) in 38 lines counted from another element's or from a metal's Fermi level. Our marks are 25% with nine right signs in ten for each of the first two groups, and 0.5 eV for the third. By those, the first misses. Without GeO₂'s values, whose miss led us to change Ge's PAW file, the first group was 0.29 eV (26.6%) off, and the first misses. 49 more measured values have no calculated one. A measured peak's assignment to a bonding is itself often inferred, and some were measured on another shell, as Ga's and Ge's 3d. Of the shifts in the first two groups, O's 12 were 0.50 eV (32.1%) off. As a test of the frozen core, HSE06's shifts between gas molecules were set against all-electron ΔSCF in PySCF: O 1s was, on average over 15 shifts, 0.02 eV (1%) off. Each value is one atom's, in one small model, and atoms of one bonding differ by a few tenths of an eV in a glass. The core is frozen but for the hole."], "members": [{"member": "a vacancy of O (built at O225), 4.0 Å into the amorphous SiO₂ from interface 2: O237, 4.6 Å from the defect's centre, with bonds to two Si", "HSE06": -0.03, "r²SCAN": -0.02, "PBEsol": -0.02}, {"member": "a vacancy of O (built at O200), 1.7 Å into the amorphous SiO₂ from interface 2: O247, 4.5 Å from the defect's centre, with bonds to two Si", "HSE06": -0.01, "r²SCAN": 0.0, "PBEsol": 0.0}, {"member": "a vacancy of O (built at O199), 0.6 Å into the amorphous SiO₂ from interface 2: O226, 4.9 Å from the defect's centre, with bonds to two Si", "HSE06": -0.01, "r²SCAN": -0.01, "PBEsol": -0.01}], "agreement": {"margin": 0.1, "all methods": {"on_each_member's_sign": {"agree": 0, "disagree": 0, "too_close_to_tell": 3}, "on_each_pair's_order": {"agree": 0, "disagree": 0, "too_close_to_tell": 3}}, "r²SCAN against HSE06": {"on_each_member's_sign": {"agree": 0, "disagree": 0, "too_close_to_tell": 3}, "on_each_pair's_order": {"agree": 0, "disagree": 0, "too_close_to_tell": 3}, "mean_difference": 0.00667, "mean_absolute_difference_as_percent_of_the_mean_size": null, "mean_absolute_difference_in_changes_between_members_as_percent_of_their_mean_size": null}, "PBEsol against HSE06": {"on_each_member's_sign": {"agree": 0, "disagree": 0, "too_close_to_tell": 3}, "on_each_pair's_order": {"agree": 0, "disagree": 0, "too_close_to_tell": 3}, "mean_difference": 0.00667, "mean_absolute_difference_as_percent_of_the_mean_size": null, "mean_absolute_difference_in_changes_between_members_as_percent_of_their_mean_size": null}}}, {"quantity": "the change that the defect makes in an atom's Si 2p binding energy, in eV, with the defect in charge 0", "methods_and_checks": ["XPS binding energies by ΔSCF in VASP 6.6.1, with plane waves to 420 eV and PAW potentials, in the screened hybrid HSE06, the meta-GGA r²SCAN and the GGA PBEsol, each self-consistent. A binding energy is the total energy with one core electron taken from one atom, less the ground state's, with the atoms held. The valence electrons relax about the hole. The hole is spherical and has no spin, and the other core electrons are frozen, so there are no multiplets, spin–orbit splittings, satellites or widths. The structures were relaxed beforehand in our DFT code's HSE06. The runs have the one k-point (¼, ¼, ¼). The electron leaves the cell, and the hole's periodic images are removed by this study's own solution of Komsa and Pasquarello's model, with the layers' calculated optical permittivities. That leaves a lone hole at its nearest interface, with the thick layer on each side going on for ever, and with any layer of under 8.5 Å between them as it is. No layer has free carriers. The defect has the lowest form that a search found near its site, from starts that were built by rule or proposed by learned potentials. It's named as it was built, and its bonds show what it became. Only a few of the added and near atoms have a hole. Most near ones were picked for a bond to an added atom or for the largest change of their potential in our DFT code, so they aren't typical. Each charge has the spin that a search for lower electronic states found in our DFT code, and keeps it with the hole. Of the charges that stayed at the defect, those given are up to three that HSE06 has lowest as the Fermi level crosses the gap of 4H-SiC, with the one at its top, and the neutral one of a bare O vacancy. None under −4 was tried, and those over +4 only for some impurities and added protons. The defect's own images are removed by that model too, with static permittivities, and its cell is lined up with the clean stack at the far atoms. Each binding energy is calculated as a difference from the same line in a gas, and put on an absolute scale by the measured Si 2p at 107.3 eV in SiH₄ (as given in Ozaki, arXiv:1607.05544, 2016). A shift uses no measured value. The valence edge of 4H-SiC is its bulk's, at the layer's middle in the clean stack, in each functional's own bands, and a crystal's includes spin–orbit coupling. Its distance from this cell's last filled level is our DFT code's, with r²SCAN's for PBEsol. A measurement from the Fermi level is higher by that level's height over the edge. Against measurements, this study's HSE06 values (r²SCAN's at metals) were off on average by 0.32 eV (28.4%) in 55 shifts of atoms at interfaces or defects (with the right sign in 50 of the 51 of 0.3 eV or more), 0.33 eV (12.1%) in 16 shifts between layers (with the right sign in 16 of the 16 of 0.3 eV or more) and 0.42 eV (42% of a typical shift of 1 eV) in 38 lines counted from another element's or from a metal's Fermi level. Our marks are 25% with nine right signs in ten for each of the first two groups, and 0.5 eV for the third. By those, the first misses. Without GeO₂'s values, whose miss led us to change Ge's PAW file, the first group was 0.29 eV (26.6%) off, and the first misses. 49 more measured values have no calculated one. A measured peak's assignment to a bonding is itself often inferred, and some were measured on another shell, as Ga's and Ge's 3d. Of the shifts in the first two groups, Si's 36 were 0.20 eV (10.8%) off. As a test of the frozen core, HSE06's shifts between gas molecules were set against all-electron ΔSCF in PySCF: Si 2p was, on average over 5 shifts, 0.26 eV (12%) too large. Each value is one atom's, in one small model, and atoms of one bonding differ by a few tenths of an eV in a glass. The core is frozen but for the hole."], "members": [{"member": "a vacancy of O (built at O225), 4.0 Å into the amorphous SiO₂ from interface 2: Si174, 1.4 Å from the defect's centre, with bonds to three O and one Si", "HSE06": -0.59, "r²SCAN": -0.65, "PBEsol": -0.55}, {"member": "a vacancy of O (built at O225), 4.0 Å into the amorphous SiO₂ from interface 2: Si190, 1.3 Å from the defect's centre, with bonds to three O and one Si", "HSE06": -0.65, "r²SCAN": -0.7, "PBEsol": -0.6}, {"member": "a vacancy of O (built at O234), 2.2 Å into the amorphous SiO₂ from interface 2: Si175, 1.5 Å from the defect's centre, with bonds to two O, one C and one Si", "HSE06": -0.41, "r²SCAN": -0.47, "PBEsol": -0.39}, {"member": "a vacancy of O (built at O234), 2.2 Å into the amorphous SiO₂ from interface 2: Si188, 1.4 Å from the defect's centre, with bonds to three O and one Si", "HSE06": -0.62, "r²SCAN": -0.67, "PBEsol": -0.6}, {"member": "a vacancy of O (built at O200), 1.7 Å into the amorphous SiO₂ from interface 2: Si166, 1.6 Å from the defect's centre, with bonds to two O, one C and one Si", "HSE06": -0.78, "r²SCAN": -0.83, "PBEsol": -0.74}, {"member": "a vacancy of O (built at O200), 1.7 Å into the amorphous SiO₂ from interface 2: Si180, 1.5 Å from the defect's centre, with bonds to two O, one C and one Si", "HSE06": -0.78, "r²SCAN": -0.84, "PBEsol": -0.75}, {"member": "a vacancy of O (built at O199), 0.6 Å into the amorphous SiO₂ from interface 2: Si175, 1.4 Å from the defect's centre, with bonds to two C and two O", "HSE06": 0.13, "r²SCAN": 0.08, "PBEsol": 0.08}], "agreement": {"margin": 0.1, "all methods": {"on_each_member's_sign": {"agree": 6, "disagree": 0, "too_close_to_tell": 1}, "on_each_pair's_order": {"agree": 17, "disagree": 0, "too_close_to_tell": 4}}, "r²SCAN against HSE06": {"on_each_member's_sign": {"agree": 6, "disagree": 0, "too_close_to_tell": 1}, "on_each_pair's_order": {"agree": 17, "disagree": 0, "too_close_to_tell": 4}, "mean_difference": -0.0543, "mean_absolute_difference_as_percent_of_the_mean_size": 9.6, "mean_absolute_difference_in_changes_between_members_as_percent_of_their_mean_size": 1.7}, "PBEsol against HSE06": {"on_each_member's_sign": {"agree": 6, "disagree": 0, "too_close_to_tell": 1}, "on_each_pair's_order": {"agree": 17, "disagree": 0, "too_close_to_tell": 4}, "mean_difference": 0.0214, "mean_absolute_difference_as_percent_of_the_mean_size": 6.3, "mean_absolute_difference_in_changes_between_members_as_percent_of_their_mean_size": 10.2}}}, {"quantity": "the change that the defect makes in an atom's Si 2p binding energy, in eV, with the defect in charge +2", "methods_and_checks": ["XPS binding energies by ΔSCF in VASP 6.6.1, with plane waves to 420 eV and PAW potentials, in the screened hybrid HSE06, the meta-GGA r²SCAN and the GGA PBEsol, each self-consistent. A binding energy is the total energy with one core electron taken from one atom, less the ground state's, with the atoms held. The valence electrons relax about the hole. The hole is spherical and has no spin, and the other core electrons are frozen, so there are no multiplets, spin–orbit splittings, satellites or widths. The structures were relaxed beforehand in our DFT code's HSE06. The runs have the one k-point (¼, ¼, ¼). The electron leaves the cell, and the hole's periodic images are removed by this study's own solution of Komsa and Pasquarello's model, with the layers' calculated optical permittivities. That leaves a lone hole at its nearest interface, with the thick layer on each side going on for ever, and with any layer of under 8.5 Å between them as it is. No layer has free carriers. The defect has the lowest form that a search found near its site, from starts that were built by rule or proposed by learned potentials. It's named as it was built, and its bonds show what it became. Only a few of the added and near atoms have a hole. Most near ones were picked for a bond to an added atom or for the largest change of their potential in our DFT code, so they aren't typical. Each charge has the spin that a search for lower electronic states found in our DFT code, and keeps it with the hole. Of the charges that stayed at the defect, those given are up to three that HSE06 has lowest as the Fermi level crosses the gap of 4H-SiC, with the one at its top, and the neutral one of a bare O vacancy. None under −4 was tried, and those over +4 only for some impurities and added protons. The defect's own images are removed by that model too, with static permittivities, and its cell is lined up with the clean stack at the far atoms. Each binding energy is calculated as a difference from the same line in a gas, and put on an absolute scale by the measured Si 2p at 107.3 eV in SiH₄ (as given in Ozaki, arXiv:1607.05544, 2016). A shift uses no measured value. The valence edge of 4H-SiC is its bulk's, at the layer's middle in the clean stack, in each functional's own bands, and a crystal's includes spin–orbit coupling. Its distance from this cell's last filled level is our DFT code's, with r²SCAN's for PBEsol. A measurement from the Fermi level is higher by that level's height over the edge. Against measurements, this study's HSE06 values (r²SCAN's at metals) were off on average by 0.32 eV (28.4%) in 55 shifts of atoms at interfaces or defects (with the right sign in 50 of the 51 of 0.3 eV or more), 0.33 eV (12.1%) in 16 shifts between layers (with the right sign in 16 of the 16 of 0.3 eV or more) and 0.42 eV (42% of a typical shift of 1 eV) in 38 lines counted from another element's or from a metal's Fermi level. Our marks are 25% with nine right signs in ten for each of the first two groups, and 0.5 eV for the third. By those, the first misses. Without GeO₂'s values, whose miss led us to change Ge's PAW file, the first group was 0.29 eV (26.6%) off, and the first misses. 49 more measured values have no calculated one. A measured peak's assignment to a bonding is itself often inferred, and some were measured on another shell, as Ga's and Ge's 3d. Of the shifts in the first two groups, Si's 36 were 0.20 eV (10.8%) off. As a test of the frozen core, HSE06's shifts between gas molecules were set against all-electron ΔSCF in PySCF: Si 2p was, on average over 5 shifts, 0.26 eV (12%) too large. Each value is one atom's, in one small model, and atoms of one bonding differ by a few tenths of an eV in a glass. The core is frozen but for the hole."], "members": [{"member": "a vacancy of O (built at O225), 4.0 Å into the amorphous SiO₂ from interface 2: Si190, 2.8 Å from the defect's centre, with bonds to four O", "HSE06": 1.28, "r²SCAN": 1.26, "PBEsol": 1.18}, {"member": "a vacancy of O (built at O200), 1.7 Å into the amorphous SiO₂ from interface 2: Si166, 2.5 Å from the defect's centre, with bonds to three O and one C", "note": "With the defect in charge +2, a neighbouring H has moved into the vacant site; the stack's own bond Si9–H164 has broken.", "HSE06": 1.91, "r²SCAN": 1.82}, {"member": "a vacancy of O (built at O200), 1.7 Å into the amorphous SiO₂ from interface 2: Si180, 1.7 Å from the defect's centre, with bonds to two O, one C and one H", "note": "With the defect in charge +2, a neighbouring H has moved into the vacant site; the stack's own bond Si9–H164 has broken.", "HSE06": 0.5, "r²SCAN": 0.43, "PBEsol": 0.45}], "agreement": {"margin": 0.1, "all methods": {"on_each_member's_sign": {"agree": 3, "disagree": 0}, "on_each_pair's_order": {"agree": 3, "disagree": 0}}, "r²SCAN against HSE06": {"on_each_member's_sign": {"agree": 3, "disagree": 0}, "on_each_pair's_order": {"agree": 3, "disagree": 0}, "mean_difference": -0.06, "mean_absolute_difference_as_percent_of_the_mean_size": 4.9, "mean_absolute_difference_in_changes_between_members_as_percent_of_their_mean_size": 5.0}, "PBEsol against HSE06": {"on_each_member's_sign": {"agree": 2, "disagree": 0}, "on_each_pair's_order": {"agree": 1, "disagree": 0}, "mean_difference": -0.075, "mean_absolute_difference_as_percent_of_the_mean_size": 8.4, "mean_absolute_difference_in_changes_between_members_as_percent_of_their_mean_size": 6.4}}}, {"quantity": "the change that the defect makes in an atom's C 1s binding energy, in eV, with the defect in charge 0", "methods_and_checks": ["XPS binding energies by ΔSCF in VASP 6.6.1, with plane waves to 420 eV and PAW potentials, in the screened hybrid HSE06, the meta-GGA r²SCAN and the GGA PBEsol, each self-consistent. A binding energy is the total energy with one core electron taken from one atom, less the ground state's, with the atoms held. The valence electrons relax about the hole. The hole is spherical and has no spin, and the other core electrons are frozen, so there are no multiplets, spin–orbit splittings, satellites or widths. The structures were relaxed beforehand in our DFT code's HSE06. The runs have the one k-point (¼, ¼, ¼). The electron leaves the cell, and the hole's periodic images are removed by this study's own solution of Komsa and Pasquarello's model, with the layers' calculated optical permittivities. That leaves a lone hole at its nearest interface, with the thick layer on each side going on for ever, and with any layer of under 8.5 Å between them as it is. No layer has free carriers. The defect has the lowest form that a search found near its site, from starts that were built by rule or proposed by learned potentials. It's named as it was built, and its bonds show what it became. Only a few of the added and near atoms have a hole. Most near ones were picked for a bond to an added atom or for the largest change of their potential in our DFT code, so they aren't typical. Each charge has the spin that a search for lower electronic states found in our DFT code, and keeps it with the hole. Of the charges that stayed at the defect, those given are up to three that HSE06 has lowest as the Fermi level crosses the gap of 4H-SiC, with the one at its top, and the neutral one of a bare O vacancy. None under −4 was tried, and those over +4 only for some impurities and added protons. The defect's own images are removed by that model too, with static permittivities, and its cell is lined up with the clean stack at the far atoms. Each binding energy is calculated as a difference from the same line in a gas, and put on an absolute scale by the measured C 1s at 290.91 eV in CH₄ (as given in Huang, J. Chem. Theory Comput., 20, 7990, 2024). A shift uses no measured value. The valence edge of 4H-SiC is its bulk's, at the layer's middle in the clean stack, in each functional's own bands, and a crystal's includes spin–orbit coupling. Its distance from this cell's last filled level is our DFT code's, with r²SCAN's for PBEsol. A measurement from the Fermi level is higher by that level's height over the edge. Against measurements, this study's HSE06 values (r²SCAN's at metals) were off on average by 0.32 eV (28.4%) in 55 shifts of atoms at interfaces or defects (with the right sign in 50 of the 51 of 0.3 eV or more), 0.33 eV (12.1%) in 16 shifts between layers (with the right sign in 16 of the 16 of 0.3 eV or more) and 0.42 eV (42% of a typical shift of 1 eV) in 38 lines counted from another element's or from a metal's Fermi level. Our marks are 25% with nine right signs in ten for each of the first two groups, and 0.5 eV for the third. By those, the first misses. Without GeO₂'s values, whose miss led us to change Ge's PAW file, the first group was 0.29 eV (26.6%) off, and the first misses. 49 more measured values have no calculated one. A measured peak's assignment to a bonding is itself often inferred, and some were measured on another shell, as Ga's and Ge's 3d. As a test of the frozen core, HSE06's shifts between gas molecules were set against all-electron ΔSCF in PySCF: C 1s was, on average over 6 shifts, 0.09 eV (2%) off, mostly too large. Each value is one atom's, in one small model, and atoms of one bonding differ by a few tenths of an eV in a glass. The core is frozen but for the hole."], "members": [{"member": "a vacancy of O (built at O234), 2.2 Å into the amorphous SiO₂ from interface 2: C12, 2.9 Å from the defect's centre, with bonds to four Si", "HSE06": -0.01, "r²SCAN": -0.02, "PBEsol": -0.02}, {"member": "a vacancy of O (built at O199), 0.6 Å into the amorphous SiO₂ from interface 2: C6, 1.3 Å from the defect's centre, with bonds to four Si", "HSE06": -1.39, "r²SCAN": -1.42, "PBEsol": -1.36}], "agreement": {"margin": 0.1, "all methods": {"on_each_member's_sign": {"agree": 1, "disagree": 0, "too_close_to_tell": 1}, "on_each_pair's_order": {"agree": 1, "disagree": 0}}, "r²SCAN against HSE06": {"on_each_member's_sign": {"agree": 1, "disagree": 0, "too_close_to_tell": 1}, "on_each_pair's_order": {"agree": 1, "disagree": 0}, "mean_difference": -0.02, "mean_absolute_difference_as_percent_of_the_mean_size": 2.9, "mean_absolute_difference_in_changes_between_members_as_percent_of_their_mean_size": 1.4}, "PBEsol against HSE06": {"on_each_member's_sign": {"agree": 1, "disagree": 0, "too_close_to_tell": 1}, "on_each_pair's_order": {"agree": 1, "disagree": 0}, "mean_difference": 0.01, "mean_absolute_difference_as_percent_of_the_mean_size": 2.9, "mean_absolute_difference_in_changes_between_members_as_percent_of_their_mean_size": 2.9}}}]}